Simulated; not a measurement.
{"material": "amorphous Si₀.₆Y₀.₄O₁.₅₄N₀.₁₇ on 4H-SiC", "family": "amorphous insulators on GaN and silicon carbide", "design": {"channel": "4H-SiC", "host": "Si", "guest": "Y", "share": 0.4, "nitrogen": 0.1}, "what": "one periodic stack of amorphous Si₀.₆Y₀.₄O₁.₅₄N₀.₁₇ and 4H-SiC(0001), with two interfaces", "formula": "Y16C120H24N8O72Si144", "method": "Quenched from the melt with the learned potential PET-MAD, and partly relaxed in r²SCAN with the channel's inner planes held. The barriers use this stack's line-up, HSE06 edges for the channel, and dielectric-dependent PBE0 edges for the vibrating glass. The channel is two mirrored halves, whose backs are capped with hydrogen and face each other across a gap.", "check_against_measurements": {"summary": "Barriers for holes were compared with 18 photoemission values from three groups, mostly of simple oxides on GaN. A change of insulator within one group's values was 0.63 eV off, against 1.03 eV for predicting no change, but among the metal oxides alone it was hardly better than predicting no change. Barriers for electrons failed the same check (1.6 eV off, no better than no change), and oxynitrides, the interface's own dipole and the other properties are unchecked.", "properties": {"barrier for holes": {"bar": "missed, with an error in a change of 0.63 eV, where 0.5 was allowed and predicting no change gives 1.03", "least_change_taken_as_resolved": "0.65 eV"}}, "failed": {"barrier for electrons": "an error in a change of 1.63 eV, against a bar of 0.50 and 1.60 for predicting no change"}}, "known_limit": "Against 12 measured cases on GaN and SiC, ten of this method's conduction edges were within about 0.8 eV, as often high as low. MgO's was about 3 eV too low, and that of an oxide of Al and Ti 1.5 eV too high. So a change in the barrier for electrons between insulators was no better than predicting none.", "caveats": ["By our own rule, a cell is partly crystallised if its cations' strongest Bragg peak is over half a perfect crystal's. Glassy ones have 0.15 to 0.4 of it, and some lie between.", "The hybrid's gaps of these glasses can miss those of real films by about 2 eV either way. Silica's is 9.9 eV against a measured 8.9 (Afanas'ev and Stesmans, 2000), and MgO's barriers on GaN are 2.3 eV for holes and 0.1 for electrons, against a measured 1.2 and 2.8 (Supardan and colleagues, 2019)."], "against_photoemission": "This very pair wasn't compared. In the check's SiO₂ on 4H-SiC, the insulator's conduction edge over the channel's valence edge is 0.13 eV above one group's measured value, and the barrier for holes is 0.88 eV above one group's measured value. Nitrogen moves the valence edge, and this design may miss by another amount.", "quench_ps": 13.8, "partly_crystallised": false, "strongest_bragg_peak_of_the_cations": 0.183, "barriers_ev": {"electrons": 0.998, "holes": 2.706}, "r2scan_gap_at_one_k_point_ev": 2.368, "largest_force_left_ev_angstrom": 0.11, "structure_from_learned_potential": {"lattice_angstrom": [[9.228, 5.328, 0.0], [-9.228, 5.328, 0.0], [0.0, 0.0, 46.348]], "sites_fractional": [["Si", 0.9998, 0.502, 0.5906], ["Si", 0.1622, 0.8301, 0.5911], ["Si", 0.9988, 0.0008, 0.5921], ["Si", 0.1696, 0.3315, 0.5934], ["Si", 0.332, 0.6638, 0.5902], ["Si", 0.3348, 0.164, 0.5909], ["Si", 0.4994, 0.4994, 0.5921], ["Si", 0.6638, 0.8319, 0.5901], ["Si", 0.4958, 0.9928, 0.5917], ["Si", 0.669, 0.3377, 0.5919], ["Si", 0.8321, 0.6666, 0.5885], ["Si", 0.834, 0.1706, 0.5927], ["C", 0.1664, 0.6655, 0.5775], ["C", 0.3329, 0.9963, 0.5777], ["C", 0.1666, 0.1646, 0.5781], ["C", 0.333, 0.4981, 0.5779], ["C", 0.4989, 0.8317, 0.5766], ["C", 0.5015, 0.334, 0.5781], ["C", 0.665, 0.6667, 0.5773], ["C", 0.8317, 0.002, 0.5788], ["C", 0.664, 0.1657, 0.5799], ["C", 0.8333, 0.4998, 0.5762], ["C", 0.998, 0.8346, 0.5774], ["C", 0.0014, 0.3339, 0.5791], ["Si", 0.1665, 0.6662, 0.5368], ["Si", 0.3335, 0.9992, 0.5371], ["Si", 0.1665, 0.1663, 0.5374], ["Si", 0.333, 0.4992, 0.5372], ["Si", 0.4997, 0.8332, 0.5364], ["Si", 0.5003, 0.3337, 0.5373], ["Si", 0.6658, 0.6665, 0.5366], ["Si", 0.8332, 0.0008, 0.5373], ["Si", 0.6659, 0.1664, 0.5377], ["Si", 0.8332, 0.4997, 0.5363], ["Si", 0.0001, 0.8342, 0.5368], ["Si", 0.0005, 0.3334, 0.5376], ["C", 0.1667, 0.5, 0.5235], ["C", 0.3333, 0.8333, 0.5235], ["C", 0.1667, 1.0, 0.5235], ["C", 0.3333, 0.3333, 0.5235], ["C", 0.5, 0.6667, 0.5235], ["C", 0.5, 0.1667, 0.5235], ["C", 0.6667, 0.5, 0.5235], ["C", 0.8333, 0.8333, 0.5235], ["C", 0.6667, 1.0, 0.5235], ["C", 0.8333, 0.3333, 0.5235], ["C", 0.0, 0.6667, 0.5235], ["C", 0.0, 0.1667, 0.5235], ["Si", 0.1667, 0.5, 0.4826], ["Si", 0.3333, 0.8333, 0.4826], ["Si", 0.1667, 1.0, 0.4826], ["Si", 0.3333, 0.3333, 0.4826], ["Si", 0.5, 0.6667, 0.4826], ["Si", 0.5, 0.1667, 0.4826], ["Si", 0.6667, 0.5, 0.4826], ["Si", 0.8333, 0.8333, 0.4826], ["Si", 0.6667, 1.0, 0.4826], ["Si", 0.8333, 0.3333, 0.4826], ["Si", 0.0, 0.6667, 0.4826], ["Si", 0.0, 0.1667, 0.4826], ["C", 0.1667, 0.6667, 0.469], ["C", 0.3333, 0.0, 0.469], ["C", 0.1667, 0.1667, 0.469], ["C", 0.3333, 0.5, 0.469], ["C", 0.5, 0.8333, 0.469], ["C", 0.5, 0.3333, 0.469], ["C", 0.6667, 0.6667, 0.469], ["C", 0.8333, 0.0, 0.469], ["C", 0.6667, 0.1667, 0.469], ["C", 0.8333, 0.5, 0.469], ["C", 0.0, 0.8333, 0.469], ["C", 0.0, 0.3333, 0.469], ["Si", 0.1667, 0.6667, 0.4283], ["Si", 0.3333, 0.0, 0.4283], ["Si", 0.1667, 0.1667, 0.4283], ["Si", 0.3333, 0.5, 0.4283], ["Si", 0.5, 0.8333, 0.4283], ["Si", 0.5, 0.3333, 0.4283], ["Si", 0.6667, 0.6667, 0.4283], ["Si", 0.8333, 0.0, 0.4283], ["Si", 0.6667, 0.1667, 0.4283], ["Si", 0.8333, 0.5, 0.4283], ["Si", 0.0, 0.8333, 0.4283], ["Si", 0.0, 0.3333, 0.4283], ["C", 1.0, 0.5, 0.4148], ["C", 0.1667, 0.8333, 0.4148], ["C", 0.0, 0.0, 0.4148], ["C", 0.1667, 0.3333, 0.4148], ["C", 0.3333, 0.6667, 0.4148], ["C", 0.3333, 0.1667, 0.4148], ["C", 0.5, 0.5, 0.4148], ["C", 0.6667, 0.8333, 0.4148], ["C", 0.5, 1.0, 0.4148], ["C", 0.6667, 0.3333, 0.4148], ["C", 0.8333, 0.6667, 0.4148], ["C", 0.8333, 0.1667, 0.4148], ["Si", 1.0, 0.5, 0.374], ["Si", 0.1667, 0.8333, 0.374], ["Si", 0.0, 0.0, 0.374], ["Si", 0.1667, 0.3333, 0.374], ["Si", 0.3333, 0.6667, 0.374], ["Si", 0.3333, 0.1667, 0.374], ["Si", 0.5, 0.5, 0.374], ["Si", 0.6667, 0.8333, 0.374], ["Si", 0.5, 1.0, 0.374], ["Si", 0.6667, 0.3333, 0.374], ["Si", 0.8333, 0.6667, 0.374], ["Si", 0.8333, 0.1667, 0.374], ["C", 0.1667, 0.6667, 0.3604], ["C", 0.3333, 0.0, 0.3604], ["C", 0.1667, 0.1667, 0.3604], ["C", 0.3333, 0.5, 0.3604], ["C", 0.5, 0.8333, 0.3604], ["C", 0.5, 0.3333, 0.3604], ["C", 0.6667, 0.6667, 0.3604], ["C", 0.8333, 0.0, 0.3604], ["C", 0.6667, 0.1667, 0.3604], ["C", 0.8333, 0.5, 0.3604], ["C", 0.0, 0.8333, 0.3604], ["C", 0.0, 0.3333, 0.3604], ["H", 0.1667, 0.6667, 0.3373], ["H", 0.3333, 0.0, 0.3373], ["H", 0.1667, 0.1667, 0.3373], ["H", 0.3333, 0.5, 0.3373], ["H", 0.5, 0.8333, 0.3373], ["H", 0.5, 0.3333, 0.3373], ["H", 0.6667, 0.6667, 0.3373], ["H", 0.8333, 0.0, 0.3373], ["H", 0.6667, 0.1667, 0.3373], ["H", 0.8333, 0.5, 0.3373], ["H", 0.0, 0.8333, 0.3373], ["H", 0.0, 0.3333, 0.3373], ["Si", 0.0008, 0.5014, 0.9999], ["Si", 0.1638, 0.8338, 0.0021], ["Si", 0.9927, 0.999, 0.9995], ["Si", 0.1633, 0.3338, 0.9988], ["Si", 0.3314, 0.6659, 0.0018], ["Si", 0.3357, 0.1714, 0.9969], ["Si", 0.4987, 0.5021, 0.9987], ["Si", 0.6597, 0.8339, 0.003], ["Si", 0.501, 0.0025, 0.0017], ["Si", 0.6661, 0.3333, 0.9972], ["Si", 0.8287, 0.6699, 0.9996], ["Si", 0.8303, 0.1672, 0.9998], ["C", 0.1655, 0.6676, 0.0147], ["C", 0.3322, 0.0032, 0.0125], ["C", 0.1644, 0.1651, 0.0114], ["C", 0.3311, 0.4997, 0.0137], ["C", 0.4951, 0.8335, 0.0153], ["C", 0.4998, 0.3347, 0.0122], ["C", 0.6646, 0.6679, 0.0142], ["C", 0.8305, 0.0003, 0.0144], ["C", 0.6649, 0.1688, 0.0141], ["C", 0.8328, 0.5033, 0.0115], ["C", 0.9971, 0.8347, 0.0135], ["C", 0.9981, 0.3348, 0.0134], ["Si", 0.1663, 0.6662, 0.055], ["Si", 0.3335, 0.0015, 0.0541], ["Si", 0.1666, 0.1664, 0.0533], ["Si", 0.3329, 0.4996, 0.0542], ["Si", 0.4992, 0.8332, 0.0553], ["Si", 0.4998, 0.3333, 0.0533], ["Si", 0.6663, 0.6661, 0.0545], ["Si", 0.8335, 0.0005, 0.0546], ["Si", 0.6665, 0.1676, 0.0543], ["Si", 0.8328, 0.5003, 0.0535], ["Si", 0.9991, 0.8335, 0.0544], ["Si", 0.9998, 0.3338, 0.054], ["C", 0.1667, 0.5, 0.0678], ["C", 0.3333, 0.8333, 0.0678], ["C", 0.1667, 1.0, 0.0678], ["C", 0.3333, 0.3333, 0.0678], ["C", 0.5, 0.6667, 0.0678], ["C", 0.5, 0.1667, 0.0678], ["C", 0.6667, 0.5, 0.0678], ["C", 0.8333, 0.8333, 0.0678], ["C", 0.6667, 1.0, 0.0678], ["C", 0.8333, 0.3333, 0.0678], ["C", 0.0, 0.6667, 0.0678], ["C", 0.0, 0.1667, 0.0678], ["Si", 0.1667, 0.5, 0.1087], ["Si", 0.3333, 0.8333, 0.1087], ["Si", 0.1667, 1.0, 0.1087], ["Si", 0.3333, 0.3333, 0.1087], ["Si", 0.5, 0.6667, 0.1087], ["Si", 0.5, 0.1667, 0.1087], ["Si", 0.6667, 0.5, 0.1087], ["Si", 0.8333, 0.8333, 0.1087], ["Si", 0.6667, 1.0, 0.1087], ["Si", 0.8333, 0.3333, 0.1087], ["Si", 0.0, 0.6667, 0.1087], ["Si", 0.0, 0.1667, 0.1087], ["C", 0.1667, 0.6667, 0.1223], ["C", 0.3333, 0.0, 0.1223], ["C", 0.1667, 0.1667, 0.1223], ["C", 0.3333, 0.5, 0.1223], ["C", 0.5, 0.8333, 0.1223], ["C", 0.5, 0.3333, 0.1223], ["C", 0.6667, 0.6667, 0.1223], ["C", 0.8333, 0.0, 0.1223], ["C", 0.6667, 0.1667, 0.1223], ["C", 0.8333, 0.5, 0.1223], ["C", 0.0, 0.8333, 0.1223], ["C", 0.0, 0.3333, 0.1223], ["Si", 0.1667, 0.6667, 0.163], ["Si", 0.3333, 0.0, 0.163], ["Si", 0.1667, 0.1667, 0.163], ["Si", 0.3333, 0.5, 0.163], ["Si", 0.5, 0.8333, 0.163], ["Si", 0.5, 0.3333, 0.163], ["Si", 0.6667, 0.6667, 0.163], ["Si", 0.8333, 0.0, 0.163], ["Si", 0.6667, 0.1667, 0.163], ["Si", 0.8333, 0.5, 0.163], ["Si", 0.0, 0.8333, 0.163], ["Si", 0.0, 0.3333, 0.163], ["C", 1.0, 0.5, 0.1764], ["C", 0.1667, 0.8333, 0.1764], ["C", 0.0, 0.0, 0.1764], ["C", 0.1667, 0.3333, 0.1764], ["C", 0.3333, 0.6667, 0.1764], ["C", 0.3333, 0.1667, 0.1764], ["C", 0.5, 0.5, 0.1764], ["C", 0.6667, 0.8333, 0.1764], ["C", 0.5, 1.0, 0.1764], ["C", 0.6667, 0.3333, 0.1764], ["C", 0.8333, 0.6667, 0.1764], ["C", 0.8333, 0.1667, 0.1764], ["Si", 1.0, 0.5, 0.2173], ["Si", 0.1667, 0.8333, 0.2173], ["Si", 0.0, 0.0, 0.2173], ["Si", 0.1667, 0.3333, 0.2173], ["Si", 0.3333, 0.6667, 0.2173], ["Si", 0.3333, 0.1667, 0.2173], ["Si", 0.5, 0.5, 0.2173], ["Si", 0.6667, 0.8333, 0.2173], ["Si", 0.5, 1.0, 0.2173], ["Si", 0.6667, 0.3333, 0.2173], ["Si", 0.8333, 0.6667, 0.2173], ["Si", 0.8333, 0.1667, 0.2173], ["C", 0.1667, 0.6667, 0.2309], ["C", 0.3333, 0.0, 0.2309], ["C", 0.1667, 0.1667, 0.2309], ["C", 0.3333, 0.5, 0.2309], ["C", 0.5, 0.8333, 0.2309], ["C", 0.5, 0.3333, 0.2309], ["C", 0.6667, 0.6667, 0.2309], ["C", 0.8333, 0.0, 0.2309], ["C", 0.6667, 0.1667, 0.2309], ["C", 0.8333, 0.5, 0.2309], ["C", 0.0, 0.8333, 0.2309], ["C", 0.0, 0.3333, 0.2309], ["H", 0.1667, 0.6667, 0.254], ["H", 0.3333, 0.0, 0.254], ["H", 0.1667, 0.1667, 0.254], ["H", 0.3333, 0.5, 0.254], ["H", 0.5, 0.8333, 0.254], ["H", 0.5, 0.3333, 0.254], ["H", 0.6667, 0.6667, 0.254], ["H", 0.8333, 0.0, 0.254], ["H", 0.6667, 0.1667, 0.254], ["H", 0.8333, 0.5, 0.254], ["H", 0.0, 0.8333, 0.254], ["H", 0.0, 0.3333, 0.254], ["Si", 0.7382, 0.2959, 0.7947], ["Y", 0.0963, 0.8657, 0.779], ["O", 0.6667, 0.7244, 0.7196], ["N", 0.3479, 0.6683, 0.7288], ["O", 0.5061, 0.5015, 0.6271], ["O", 0.9557, 0.9672, 0.9636], ["O", 0.345, 0.1723, 0.9614], ["O", 0.251, 0.7933, 0.6881], ["O", 0.1662, 0.3365, 0.9644], ["O", 0.9786, 0.3725, 0.6776], ["O", 0.5075, 0.9853, 0.966], ["Si", 0.7939, 0.8339, 0.9529], ["O", 0.0716, 0.9393, 0.827], ["Y", 0.4968, 0.7673, 0.8306], ["O", 0.4575, 0.1544, 0.6813], ["O", 0.499, 0.5115, 0.9645], ["Y", 0.0924, 0.1677, 0.8224], ["O", 0.835, 0.1847, 0.6284], ["O", 0.1399, 0.4914, 0.7683], ["O", 0.1608, 0.712, 0.9194], ["O", 0.4379, 0.9882, 0.8482], ["O", 0.8219, 0.699, 0.9634], ["Si", 0.0562, 0.2943, 0.6967], ["O", 0.5111, 0.4721, 0.6845], ["O", 0.7, 0.1785, 0.8653], ["Y", 0.426, 0.5093, 0.7212], ["O", 0.3808, 0.3112, 0.9096], ["Si", 0.7184, 0.7955, 0.886], ["Y", 0.5352, 0.9681, 0.7686], ["O", 0.5419, 0.5878, 0.8287], ["Y", 0.7262, 0.9458, 0.7042], ["Y", 0.0249, 0.6588, 0.707], ["Si", 0.9843, 0.3852, 0.7519], ["O", 0.9824, 0.5127, 0.626], ["O", 0.7065, 0.1456, 0.6797], ["Y", 0.6938, 0.1748, 0.9332], ["O", 0.8445, 0.5609, 0.6723], ["O", 0.9683, 0.037, 0.785], ["Si", 0.4972, 0.8371, 0.9513], ["Y", 0.3383, 0.8851, 0.8896], ["N", 0.7823, 0.7509, 0.7766], ["N", 0.6451, 0.8305, 0.9652], ["O", 0.739, 0.97, 0.7511], ["O", 0.0326, 0.5282, 0.9645], ["O", 0.3543, 0.0504, 0.7743], ["O", 0.8954, 0.6502, 0.8412], ["Si", 0.1988, 0.5124, 0.865], ["O", 0.4303, 0.3091, 0.7454], ["O", 0.9824, 0.9999, 0.6271], ["O", 0.9345, 0.4798, 0.7345], ["O", 0.1731, 0.754, 0.7503], ["Y", 0.2884, 0.9725, 0.6568], ["O", 0.1816, 0.3273, 0.6278], ["Si", 0.7945, 0.0973, 0.8723], ["O", 0.1505, 0.825, 0.6253], ["Y", 0.3376, 0.3134, 0.657], ["Y", 0.4451, 0.4213, 0.8652], ["O", 0.4871, 0.9586, 0.6282], ["O", 0.0485, 0.5014, 0.8508], ["O", 0.5379, 0.2897, 0.846], ["Y", 0.3257, 0.4597, 0.9346], ["O", 0.1506, 0.0568, 0.6722], ["O", 0.3169, 0.6861, 0.8602], ["O", 0.8498, 0.2772, 0.774], ["Si", 0.7784, 0.7065, 0.741], ["O", 0.1548, 0.8128, 0.9662], ["O", 0.833, 0.1322, 0.9052], ["O", 0.2083, 0.477, 0.898], ["O", 0.2362, 0.4003, 0.8467], ["N", 0.5079, 0.7892, 0.6762], ["N", 0.5122, 0.9704, 0.718], ["O", 0.6996, 0.5286, 0.7372], ["O", 0.8617, 0.8332, 0.8671], ["O", 0.805, 0.834, 0.918], ["O", 0.6751, 0.9092, 0.8704], ["O", 0.6399, 0.8201, 0.6261], ["Si", 0.1722, 0.6752, 0.9522], ["O", 0.8234, 0.6493, 0.6241], ["Si", 0.5679, 0.1305, 0.6999], ["O", 0.309, 0.2522, 0.7993], ["O", 0.8341, 0.4362, 0.8145], ["Si", 0.7974, 0.9231, 0.78], ["Si", 0.4066, 0.2205, 0.7785], ["O", 0.2123, 0.0262, 0.9151], ["Si", 0.5663, 0.1532, 0.8448], ["N", 0.3337, 0.686, 0.963], ["Si", 0.6072, 0.3605, 0.7435], ["Si", 0.8607, 0.2167, 0.6622], ["Si", 0.3955, 0.7999, 0.703], ["Si", 0.4915, 0.8108, 0.6409], ["O", 0.6739, 0.3249, 0.9629], ["O", 0.3765, 0.7518, 0.7854], ["N", 0.6084, 0.3309, 0.78], ["Y", 0.0362, 0.8315, 0.9233], ["O", 0.8526, 0.8628, 0.6749], ["O", 0.6743, 0.9143, 0.8022], ["O", 0.2269, 0.3626, 0.6948], ["O", 0.5852, 0.6339, 0.8869], ["O", 0.7001, 0.3673, 0.6274], ["Y", 0.6993, 0.5642, 0.8085], ["Si", 0.3622, 0.1655, 0.9258], ["Si", 0.8437, 0.5176, 0.6393], ["O", 0.6327, 0.1459, 0.8112], ["O", 0.0814, 0.6847, 0.8043], ["Si", 0.9937, 0.823, 0.8526], ["O", 0.8254, 0.1605, 0.9658], ["N", 0.9464, 0.1319, 0.6782], ["Y", 0.67, 0.6522, 0.6613], ["O", 0.9178, 0.136, 0.8486], ["O", 0.6434, 0.2583, 0.7246], ["O", 0.3468, 0.1595, 0.6256], ["O", 0.4961, 0.86, 0.9177], ["O", 0.4786, 0.1223, 0.9136], ["Si", 0.9888, 0.009, 0.6623], ["O", 0.0063, 0.2764, 0.7303], ["Si", 0.255, 0.665, 0.7595], ["O", 0.947, 0.783, 0.7316], ["O", 0.349, 0.6777, 0.6257], ["O", 0.099, 0.8213, 0.8766], ["Si", 0.9864, 0.5711, 0.8284]]}, "structure_after_r2scan": {"lattice_angstrom": [[9.228, 5.328, 0.0], [-9.228, 5.328, 0.0], [0.0, 0.0, 46.348]], "sites_fractional": [["Si", 0.0012, 0.5028, 0.5905], ["Si", 0.1643, 0.8318, 0.5915], ["Si", 0.0013, 0.0022, 0.5915], ["Si", 0.1725, 0.3332, 0.5936], ["Si", 0.3345, 0.6659, 0.5906], ["Si", 0.3367, 0.1655, 0.5909], ["Si", 0.5017, 0.5013, 0.5922], ["Si", 0.6666, 0.8335, 0.5896], ["Si", 0.4989, 0.9951, 0.5914], ["Si", 0.67, 0.3384, 0.5917], ["Si", 0.834, 0.6682, 0.5885], ["Si", 0.8369, 0.1722, 0.5923], ["C", 0.1681, 0.6667, 0.5779], ["C", 0.3347, 0.9978, 0.5779], ["C", 0.1687, 0.1663, 0.5781], ["C", 0.335, 0.5001, 0.5782], ["C", 0.5009, 0.8332, 0.5766], ["C", 0.5027, 0.3353, 0.5781], ["C", 0.6671, 0.6679, 0.5773], ["C", 0.8339, 0.0033, 0.5786], ["C", 0.6665, 0.1672, 0.5798], ["C", 0.8348, 0.5011, 0.5762], ["C", 0.0, 0.8356, 0.5774], ["C", 0.0039, 0.3355, 0.5791], ["Si", 0.1669, 0.6664, 0.537], ["Si", 0.3336, 0.9993, 0.5371], ["Si", 0.167, 0.1667, 0.5374], ["Si", 0.3333, 0.4995, 0.5374], ["Si", 0.4998, 0.8332, 0.5364], ["Si", 0.5005, 0.3339, 0.5373], ["Si", 0.6661, 0.6665, 0.5366], ["Si", 0.8335, 0.001, 0.5372], ["Si", 0.6662, 0.1666, 0.5376], ["Si", 0.8334, 0.4998, 0.5363], ["Si", 0.0004, 0.8342, 0.5368], ["Si", 0.0012, 0.3337, 0.5376], ["C", 0.1667, 0.5, 0.5235], ["C", 0.3333, 0.8333, 0.5235], ["C", 0.1667, 1.0, 0.5235], ["C", 0.3333, 0.3333, 0.5235], ["C", 0.5, 0.6667, 0.5235], ["C", 0.5, 0.1667, 0.5235], ["C", 0.6667, 0.5, 0.5235], ["C", 0.8333, 0.8333, 0.5235], ["C", 0.6667, 1.0, 0.5235], ["C", 0.8333, 0.3333, 0.5235], ["C", 0.0, 0.6667, 0.5235], ["C", 0.0, 0.1667, 0.5235], ["Si", 0.1667, 0.5, 0.4826], ["Si", 0.3333, 0.8333, 0.4826], ["Si", 0.1667, 1.0, 0.4826], ["Si", 0.3333, 0.3333, 0.4826], ["Si", 0.5, 0.6667, 0.4826], ["Si", 0.5, 0.1667, 0.4826], ["Si", 0.6667, 0.5, 0.4826], ["Si", 0.8333, 0.8333, 0.4826], ["Si", 0.6667, 1.0, 0.4826], ["Si", 0.8333, 0.3333, 0.4826], ["Si", 0.0, 0.6667, 0.4826], ["Si", 0.0, 0.1667, 0.4826], ["C", 0.1667, 0.6667, 0.469], ["C", 0.3333, 0.0, 0.469], ["C", 0.1667, 0.1667, 0.469], ["C", 0.3333, 0.5, 0.469], ["C", 0.5, 0.8333, 0.469], ["C", 0.5, 0.3333, 0.469], ["C", 0.6667, 0.6667, 0.469], ["C", 0.8333, 0.0, 0.469], ["C", 0.6667, 0.1667, 0.469], ["C", 0.8333, 0.5, 0.469], ["C", 0.0, 0.8333, 0.469], ["C", 0.0, 0.3333, 0.469], ["Si", 0.1667, 0.6667, 0.4283], ["Si", 0.3333, 0.0, 0.4283], ["Si", 0.1667, 0.1667, 0.4283], ["Si", 0.3333, 0.5, 0.4283], ["Si", 0.5, 0.8333, 0.4283], ["Si", 0.5, 0.3333, 0.4283], ["Si", 0.6667, 0.6667, 0.4283], ["Si", 0.8333, 0.0, 0.4283], ["Si", 0.6667, 0.1667, 0.4283], ["Si", 0.8333, 0.5, 0.4283], ["Si", 0.0, 0.8333, 0.4283], ["Si", 0.0, 0.3333, 0.4283], ["C", 1.0, 0.5, 0.4148], ["C", 0.1667, 0.8333, 0.4148], ["C", 0.0, 0.0, 0.4148], ["C", 0.1667, 0.3333, 0.4148], ["C", 0.3333, 0.6667, 0.4148], ["C", 0.3333, 0.1667, 0.4148], ["C", 0.5, 0.5, 0.4148], ["C", 0.6667, 0.8333, 0.4148], ["C", 0.5, 1.0, 0.4148], ["C", 0.6667, 0.3333, 0.4148], ["C", 0.8333, 0.6667, 0.4148], ["C", 0.8333, 0.1667, 0.4148], ["Si", 1.0, 0.5, 0.374], ["Si", 0.1667, 0.8333, 0.374], ["Si", 0.0, 0.0, 0.374], ["Si", 0.1667, 0.3333, 0.374], ["Si", 0.3333, 0.6667, 0.374], ["Si", 0.3333, 0.1667, 0.374], ["Si", 0.5, 0.5, 0.374], ["Si", 0.6667, 0.8333, 0.374], ["Si", 0.5, 1.0, 0.374], ["Si", 0.6667, 0.3333, 0.374], ["Si", 0.8333, 0.6667, 0.374], ["Si", 0.8333, 0.1667, 0.374], ["C", 0.1667, 0.6667, 0.3604], ["C", 0.3333, 0.0, 0.3604], ["C", 0.1667, 0.1667, 0.3604], ["C", 0.3333, 0.5, 0.3604], ["C", 0.5, 0.8333, 0.3604], ["C", 0.5, 0.3333, 0.3604], ["C", 0.6667, 0.6667, 0.3604], ["C", 0.8333, 0.0, 0.3604], ["C", 0.6667, 0.1667, 0.3604], ["C", 0.8333, 0.5, 0.3604], ["C", 0.0, 0.8333, 0.3604], ["C", 0.0, 0.3333, 0.3604], ["H", 0.1667, 0.6667, 0.3373], ["H", 0.3333, 0.0, 0.3373], ["H", 0.1667, 0.1667, 0.3373], ["H", 0.3333, 0.5, 0.3373], ["H", 0.5, 0.8333, 0.3373], ["H", 0.5, 0.3333, 0.3373], ["H", 0.6667, 0.6667, 0.3373], ["H", 0.8333, 0.0, 0.3373], ["H", 0.6667, 0.1667, 0.3373], ["H", 0.8333, 0.5, 0.3373], ["H", 0.0, 0.8333, 0.3373], ["H", 0.0, 0.3333, 0.3373], ["Si", 0.0013, 0.5, 0.9999], ["Si", 0.1636, 0.8324, 0.0017], ["Si", 0.9924, 0.9957, 0.9996], ["Si", 0.1631, 0.3311, 0.9989], ["Si", 0.3307, 0.6634, 0.0019], ["Si", 0.3366, 0.1691, 0.9965], ["Si", 0.4975, 0.4998, 0.9986], ["Si", 0.6614, 0.8313, 0.0035], ["Si", 0.5016, 0.9988, 0.0014], ["Si", 0.6656, 0.3299, 0.9972], ["Si", 0.8289, 0.6658, 0.0002], ["Si", 0.831, 0.1653, 1.0], ["C", 0.1654, 0.6666, 0.0146], ["C", 0.3331, 0.001, 0.012], ["C", 0.1649, 0.1625, 0.0111], ["C", 0.3305, 0.4974, 0.0137], ["C", 0.4956, 0.8309, 0.0153], ["C", 0.4998, 0.3329, 0.0119], ["C", 0.6642, 0.6644, 0.0144], ["C", 0.8313, 0.999, 0.0145], ["C", 0.6647, 0.1658, 0.0139], ["C", 0.8324, 0.4995, 0.0116], ["C", 0.9975, 0.8322, 0.0136], ["C", 0.9985, 0.3332, 0.0133], ["Si", 0.1664, 0.6661, 0.0549], ["Si", 0.3337, 0.0012, 0.0538], ["Si", 0.1666, 0.1657, 0.0532], ["Si", 0.3328, 0.4993, 0.0542], ["Si", 0.4992, 0.8328, 0.0553], ["Si", 0.4998, 0.333, 0.0531], ["Si", 0.6661, 0.6655, 0.0546], ["Si", 0.8335, 0.0002, 0.0547], ["Si", 0.6662, 0.1669, 0.0542], ["Si", 0.8327, 0.4995, 0.0535], ["Si", 0.9993, 0.8332, 0.0544], ["Si", 0.9998, 0.3335, 0.0539], ["C", 0.1667, 0.5, 0.0678], ["C", 0.3333, 0.8333, 0.0678], ["C", 0.1667, 1.0, 0.0678], ["C", 0.3333, 0.3333, 0.0678], ["C", 0.5, 0.6667, 0.0678], ["C", 0.5, 0.1667, 0.0678], ["C", 0.6667, 0.5, 0.0678], ["C", 0.8333, 0.8333, 0.0678], ["C", 0.6667, 1.0, 0.0678], ["C", 0.8333, 0.3333, 0.0678], ["C", 0.0, 0.6667, 0.0678], ["C", 0.0, 0.1667, 0.0678], ["Si", 0.1667, 0.5, 0.1087], ["Si", 0.3333, 0.8333, 0.1087], ["Si", 0.1667, 1.0, 0.1087], ["Si", 0.3333, 0.3333, 0.1087], ["Si", 0.5, 0.6667, 0.1087], ["Si", 0.5, 0.1667, 0.1087], ["Si", 0.6667, 0.5, 0.1087], ["Si", 0.8333, 0.8333, 0.1087], ["Si", 0.6667, 1.0, 0.1087], ["Si", 0.8333, 0.3333, 0.1087], ["Si", 0.0, 0.6667, 0.1087], ["Si", 0.0, 0.1667, 0.1087], ["C", 0.1667, 0.6667, 0.1223], ["C", 0.3333, 0.0, 0.1223], ["C", 0.1667, 0.1667, 0.1223], ["C", 0.3333, 0.5, 0.1223], ["C", 0.5, 0.8333, 0.1223], ["C", 0.5, 0.3333, 0.1223], ["C", 0.6667, 0.6667, 0.1223], ["C", 0.8333, 0.0, 0.1223], ["C", 0.6667, 0.1667, 0.1223], ["C", 0.8333, 0.5, 0.1223], ["C", 0.0, 0.8333, 0.1223], ["C", 0.0, 0.3333, 0.1223], ["Si", 0.1667, 0.6667, 0.163], ["Si", 0.3333, 0.0, 0.163], ["Si", 0.1667, 0.1667, 0.163], ["Si", 0.3333, 0.5, 0.163], ["Si", 0.5, 0.8333, 0.163], ["Si", 0.5, 0.3333, 0.163], ["Si", 0.6667, 0.6667, 0.163], ["Si", 0.8333, 0.0, 0.163], ["Si", 0.6667, 0.1667, 0.163], ["Si", 0.8333, 0.5, 0.163], ["Si", 0.0, 0.8333, 0.163], ["Si", 0.0, 0.3333, 0.163], ["C", 1.0, 0.5, 0.1764], ["C", 0.1667, 0.8333, 0.1764], ["C", 0.0, 0.0, 0.1764], ["C", 0.1667, 0.3333, 0.1764], ["C", 0.3333, 0.6667, 0.1764], ["C", 0.3333, 0.1667, 0.1764], ["C", 0.5, 0.5, 0.1764], ["C", 0.6667, 0.8333, 0.1764], ["C", 0.5, 1.0, 0.1764], ["C", 0.6667, 0.3333, 0.1764], ["C", 0.8333, 0.6667, 0.1764], ["C", 0.8333, 0.1667, 0.1764], ["Si", 1.0, 0.5, 0.2173], ["Si", 0.1667, 0.8333, 0.2173], ["Si", 0.0, 0.0, 0.2173], ["Si", 0.1667, 0.3333, 0.2173], ["Si", 0.3333, 0.6667, 0.2173], ["Si", 0.3333, 0.1667, 0.2173], ["Si", 0.5, 0.5, 0.2173], ["Si", 0.6667, 0.8333, 0.2173], ["Si", 0.5, 1.0, 0.2173], ["Si", 0.6667, 0.3333, 0.2173], ["Si", 0.8333, 0.6667, 0.2173], ["Si", 0.8333, 0.1667, 0.2173], ["C", 0.1667, 0.6667, 0.2309], ["C", 0.3333, 0.0, 0.2309], ["C", 0.1667, 0.1667, 0.2309], ["C", 0.3333, 0.5, 0.2309], ["C", 0.5, 0.8333, 0.2309], ["C", 0.5, 0.3333, 0.2309], ["C", 0.6667, 0.6667, 0.2309], ["C", 0.8333, 0.0, 0.2309], ["C", 0.6667, 0.1667, 0.2309], ["C", 0.8333, 0.5, 0.2309], ["C", 0.0, 0.8333, 0.2309], ["C", 0.0, 0.3333, 0.2309], ["H", 0.1667, 0.6667, 0.254], ["H", 0.3333, 0.0, 0.254], ["H", 0.1667, 0.1667, 0.254], ["H", 0.3333, 0.5, 0.254], ["H", 0.5, 0.8333, 0.254], ["H", 0.5, 0.3333, 0.254], ["H", 0.6667, 0.6667, 0.254], ["H", 0.8333, 0.0, 0.254], ["H", 0.6667, 0.1667, 0.254], ["H", 0.8333, 0.5, 0.254], ["H", 0.0, 0.8333, 0.254], ["H", 0.0, 0.3333, 0.254], ["Si", 0.7478, 0.288, 0.7956], ["Y", 0.1029, 0.8564, 0.7761], ["O", 0.6874, 0.7303, 0.7181], ["N", 0.3818, 0.6886, 0.7297], ["O", 0.5102, 0.5049, 0.6274], ["O", 0.9528, 0.9597, 0.964], ["O", 0.3504, 0.1725, 0.9608], ["O", 0.2673, 0.7981, 0.6878], ["O", 0.1642, 0.3323, 0.9645], ["O", 0.9933, 0.382, 0.6773], ["O", 0.5108, 0.9778, 0.9655], ["Si", 0.7942, 0.8232, 0.9535], ["O", 0.073, 0.9217, 0.8242], ["Y", 0.5164, 0.7534, 0.8298], ["O", 0.4691, 0.1627, 0.6803], ["O", 0.492, 0.5087, 0.9642], ["Y", 0.1096, 0.1615, 0.8239], ["O", 0.8412, 0.1883, 0.628], ["O", 0.1611, 0.4893, 0.7651], ["O", 0.1674, 0.7137, 0.9189], ["O", 0.4616, 0.9479, 0.8451], ["O", 0.8206, 0.6893, 0.9643], ["Si", 0.0665, 0.2986, 0.6963], ["O", 0.5215, 0.4779, 0.6856], ["O", 0.712, 0.1565, 0.863], ["Y", 0.4377, 0.5127, 0.7224], ["O", 0.4033, 0.312, 0.908], ["Si", 0.7406, 0.7829, 0.8853], ["Y", 0.5381, 0.9555, 0.7678], ["O", 0.5752, 0.5779, 0.8234], ["Y", 0.7408, 0.9565, 0.7036], ["Y", 0.0382, 0.6484, 0.7033], ["Si", 0.9977, 0.3878, 0.7514], ["O", 0.9822, 0.5121, 0.626], ["O", 0.7216, 0.1587, 0.6792], ["Y", 0.6888, 0.1632, 0.9343], ["O", 0.8468, 0.5582, 0.6721], ["O", 0.9799, 0.0668, 0.7864], ["Si", 0.5002, 0.8269, 0.9517], ["Y", 0.3557, 0.8586, 0.888], ["N", 0.8295, 0.7838, 0.7736], ["N", 0.6476, 0.8242, 0.9659], ["O", 0.7549, 0.9818, 0.7499], ["O", 0.0337, 0.529, 0.9644], ["O", 0.3664, 0.0469, 0.7736], ["O", 0.9221, 0.6442, 0.8446], ["Si", 0.214, 0.497, 0.8643], ["O", 0.4427, 0.3113, 0.7467], ["O", 0.9888, 0.0025, 0.6265], ["O", 0.9495, 0.4845, 0.7342], ["O", 0.1923, 0.7541, 0.7495], ["Y", 0.2985, 0.9784, 0.6564], ["O", 0.1874, 0.3296, 0.6281], ["Si", 0.8087, 0.0831, 0.8735], ["O", 0.1558, 0.8289, 0.6259], ["Y", 0.3483, 0.3196, 0.6568], ["Y", 0.4725, 0.4029, 0.8617], ["O", 0.4928, 0.9629, 0.628], ["O", 0.0768, 0.4953, 0.8452], ["O", 0.5248, 0.2375, 0.8462], ["Y", 0.3189, 0.44, 0.9336], ["O", 0.159, 0.0604, 0.6721], ["O", 0.3396, 0.6673, 0.8605], ["O", 0.8723, 0.2914, 0.7754], ["Si", 0.802, 0.7185, 0.7392], ["O", 0.1547, 0.8128, 0.9656], ["O", 0.8261, 0.1129, 0.9069], ["O", 0.1956, 0.4608, 0.8976], ["O", 0.2616, 0.3895, 0.8475], ["N", 0.5233, 0.7993, 0.6758], ["N", 0.5282, 0.9848, 0.717], ["O", 0.7077, 0.5388, 0.745], ["O", 0.9042, 0.8322, 0.8729], ["O", 0.8006, 0.816, 0.9188], ["O", 0.7, 0.8951, 0.8689], ["O", 0.6457, 0.8234, 0.6257], ["Si", 0.1732, 0.6756, 0.9521], ["O", 0.8263, 0.6517, 0.6243], ["Si", 0.5827, 0.144, 0.6991], ["O", 0.3263, 0.247, 0.8011], ["O", 0.8252, 0.4142, 0.8196], ["Si", 0.8183, 0.9403, 0.7788], ["Si", 0.4201, 0.216, 0.7793], ["O", 0.1895, 0.0502, 0.9165], ["Si", 0.5746, 0.1187, 0.8427], ["N", 0.3327, 0.6837, 0.9632], ["Si", 0.6195, 0.3649, 0.7446], ["Si", 0.8739, 0.2261, 0.6613], ["Si", 0.4145, 0.8123, 0.7028], ["Si", 0.4993, 0.8164, 0.6406], ["O", 0.6712, 0.3171, 0.9627], ["O", 0.3809, 0.7412, 0.7869], ["N", 0.6205, 0.3213, 0.7801], ["Y", 0.0454, 0.8402, 0.9202], ["O", 0.8618, 0.8701, 0.6743], ["O", 0.683, 0.9039, 0.8003], ["O", 0.2378, 0.3707, 0.6956], ["O", 0.6148, 0.6204, 0.8811], ["O", 0.6994, 0.3683, 0.6273], ["Y", 0.7423, 0.5808, 0.8022], ["Si", 0.3569, 0.1575, 0.925], ["Si", 0.8432, 0.5175, 0.6389], ["O", 0.6435, 0.1293, 0.8087], ["O", 0.0378, 0.6477, 0.7982], ["Si", 0.0221, 0.8201, 0.8525], ["O", 0.8258, 0.1584, 0.9659], ["N", 0.9596, 0.1407, 0.6768], ["Y", 0.6757, 0.6597, 0.6615], ["O", 0.9445, 0.1297, 0.8527], ["O", 0.6603, 0.2788, 0.7223], ["O", 0.3511, 0.1628, 0.6257], ["O", 0.5063, 0.8429, 0.9177], ["O", 0.454, 0.0876, 0.9138], ["Si", 0.9986, 0.0143, 0.6614], ["O", 0.0076, 0.2729, 0.7294], ["Si", 0.2724, 0.6652, 0.7589], ["O", 0.9633, 0.7732, 0.7274], ["O", 0.3551, 0.6824, 0.626], ["O", 0.1473, 0.8446, 0.8742], ["Si", 0.9883, 0.5532, 0.8274]]}, "definitions": "The barrier for holes is the channel's valence edge less the insulator's, and that for electrons is the insulator's conduction edge less the channel's. By our own rule, the glass's valence edge passes over one filled level for every 20 anions, which in oxides usually puts it 0.2 to 0.7 eV under the highest, and with nitrogen can put it further. Its conduction edge passes over up to as many empty levels that are spread over fewer than ten atoms.", "run_times": ["r²SCAN and HSE06 on the channel's crystal (8 atoms): 8 s on 16 vCPUs (Intel Xeon).", "melt, quench and vibrations of the glass with PET-MAD, 6 runs (109 atoms): 1,923 to 4,652 s each on 4 vCPUs (AMD EPYC).", "r²SCAN relaxation of the glass in the DFT code, 6 runs (109 atoms): 134 to 422 s each on 16 vCPUs (AMD EPYC, Intel Xeon).", "levels of the glass in the DFT code, once with HSE06 and twice with dielectric-dependent PBE0, 6 runs (109 atoms): 212 to 875 s each on 16 vCPUs (AMD EPYC, Intel Xeon).", "melt and quench of the insulator on the channel with PET-MAD, 10 runs (288 atoms): 916 to 1,949 s each on 16 vCPUs (AMD EPYC, Intel Xeon).", "r²SCAN relaxation of the stack in the DFT code, 10 runs (384 atoms): 210 to 417 s each on 16 vCPUs (AMD EPYC, Intel Xeon)."]}